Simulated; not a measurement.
{"formula": "Ba4Mg3H14", "space_group": "P-62m", "property": "refractive index and optical absorption", "method": {"name": "r²SCAN by independent particles, moved to HSE06's gap, without excitons, local fields, phonons or spin–orbit coupling", "program": "dft", "known_error": "In our tests on 54 crystals with direct gaps over 1.2 eV, it missed the refractive index measured below the gap by 3% on average, while Abbe numbers were about a quarter too high, and absorption near the edge was often only half the measured."}, "notes": ["The onsets share the error of HSE06's gap. In our tests on 150 semiconductors to which it gave 1 to 4 eV, HSE06 missed the measured gap by 0.3 eV on average, and was up to about 1 eV too narrow in ionic ones.", "Coordinates of k are in the reciprocal axes of the conventional cell.", "The remaining notes are on the crystal's structure and ground state.", "The gap in r²SCAN is typically 20 to 30% too narrow, by our tests."], "values": {"refractive_index_at_long_wavelengths": 1.91, "electronic_permittivity": 3.66, "refractive_index_at_589_nm": 1.98, "refractive_index_at_589_nm_by_polarisation": {"across c": 1.99, "along c": 1.96}, "birefringence_at_long_wavelengths": 0.027, "birefringence_at_589_nm": 0.033, "abbe_number": 19, "onset_of_direct_absorption_at_1_per_μm_eV": 4.25, "onset_above_band_gap_eV": 0.62, "onset_of_direct_absorption_at_10_per_μm_eV": 4.55, "direct_absorption_at_589_nm_per_μm": 0, "efficiency_of_an_ideal_solar_cell_0.5_μm_thick_by_direct_absorption_percent": 0.0}, "structure": {"cell": {"a": 6.987, "c": 7.47}, "sites": [["Ba", "2c", "1/3", "2/3", 0], ["Ba", "2e", 0, 0, 0.2448], ["Mg", "3g", 0.4846, 0, 0.5], ["H", "2d", "1/3", "2/3", 0.5], ["H", "3f", 0.7328, 0, 0], ["H", "3g", 0.7536, 0, 0.5], ["H", "6i", 0.4003, 0, 0.2531]], "relaxed_in": "r²SCAN", "starting_structure": "a guess, made by putting other elements into another crystal's structure, and relaxing or resizing it with learned potentials"}, "ground_state": {"method": "r²SCAN", "program": "dft", "energy_above_hull_meV_per_atom": 61, "magnetic_order": "none"}, "notes_on_the_results": {"notes": ["Every transition is moved up by 0.54 eV, which makes the least direct gap 4.15 eV, as in HSE06. The band gap in HSE06 is 3.63 eV, and without phonons nothing is absorbed between the two.", "The transition across r²SCAN's least direct gap, at a point near k = (0.33, 0, 0), is weak: its Kane energy 2|p|²/m is 0.02 eV, as a mean over polarisations (0.03 across c and 0.00 along c). The first transition at that point whose mean Kane energy is 1 eV or more lies 1.44 eV higher.", "Some polarisation reaches 1 per μm at 4.23 eV, and at 4.37 eV all of them do, a spread of 0.14 eV. By axis, it is first reached at 4.23 eV across c and 4.37 eV along c.", "Up to 11 eV, the mean ε₂, smoothed by 0.1 eV, has a peak of 6.0 at 5.9 eV."]}, "run_times": {"this_property": ["HSE06 single point with band energies (21 atoms, 3×3×3 k-mesh, bands at 5 k-points): 26 s on 16 vCPUs (Intel Xeon).", "r²SCAN single point with independent-particle optics (21 atoms, 4×4×4 k-mesh, 129 bands, k·p interpolation between the k-points): 80 s on 4 vCPUs (Intel Xeon).", "r²SCAN single point with independent-particle optics (21 atoms, 4×4×4 k-mesh, 1 k-point for the optics, 58 empty bands): 29 s on 4 vCPUs (Intel Xeon).", "Together these used 14 vCPU-minutes."]}}